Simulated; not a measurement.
{"property": "capture of carriers at a defect's level", "host": "polar orthorhombic HfO₂", "formula": "HfO2", "space_group": "Pca2_1", "defect": "C on a site of O", "symbol": "C_O", "level": "(+3/+2)", "lies_on": "site 2 of O's 2 kinds (4 Hf at a mean 2.18 Å in the crystal)", "series": ["Capture at the levels of C_O in polar orthorhombic HfO₂", "Capture at the (+3/+2) level of C_O in polar orthorhombic HfO₂, alone and with a neighbouring defect", "Capture at the (+3/+2) level of defects on a site of O in polar orthorhombic HfO₂", "Capture at the (+3/+2) level of C on an anion's site, in several hosts"], "method": "Every value is calculated by DFT, and not measured, in our plane-wave PAW DFT code. Each is under its method's name: the screened hybrid HSE06; DD-r²SCAN, which is r²SCAN with a share of 1/ε∞ = 0.212 of unscreened exact exchange; the middle-range hybrid HISS; or plain r²SCAN, whose gap is too narrow. The cell has 144 sites, on r²SCAN's lattice, with one mean-value k-point and smooth cutoffs centred on 510 eV (HSE06 and HISS) and 540 eV (DD-r²SCAN and r²SCAN). Each charge's start came from a search of many sites, shapes and spins in r²SCAN and HSE06, on an earlier build. HSE06 relaxed those starts. To find two states that a downhill path joins, one charge's structure is then given the other charge and relaxed. Each method relaxed both states at those spins, and followed each along the line through the minima, with closed shells kept unpolarised. Lower electronic states were searched for at both minima's structures, and not at the other points. The points take a looser SCF tolerance than the default, which moved a test's energy by under 0.2 meV. Where the carrier leaves its orbital on the defect, the difference of the two curves is extended as a straight line. Levels have Kumagai and Oba's correction (Phys. Rev. B 89, 195205), and count from that method's own band edges. The ions beyond the cell are added, as a second vibration that a point charge displaces, to the relaxation energies, Huang–Rhys factors, light, barriers and cross-sections. Cross-sections follow Alkauskas, Yan and Van de Walle (Phys. Rev. B 90, 075202), on each method's anharmonic curves. All take HSE06's electron–phonon coupling with the bands within 26 meV of the edge, uncorrected for the cell's charge, and a point charge's Sommerfeld factor at HSE06's harmonic mean mass. That analysis is by our own code. There is no spin–orbit coupling, dispersion term, vibrational entropy or narrowing of the gap by vibrations.", "lab_check": {"result": "This kind missed most of the marks that were set before it was compared with measurements. Only its levels passed. The figures are HSE06's, mostly for Si, Ge and GaN, and no gate oxide or silicon nitride was checked.", "levels": "Passed in HSE06 and DD-r²SCAN, and missed in the other two. 55 of 57 were found, and missed by 0.13 eV on average (10% of the gap), and by up to 0.67. DD-r²SCAN's missed by 0.13, HISS's by 0.18 and r²SCAN's by 0.28. Differences within a host missed by 0.14 eV, which is 90% of their mean size, though those over 0.2 eV had the right sign in 93% of pairs. The only three in oxides (Ga₂O₃ and ZnO) were all about 0.4 eV too shallow (34 to 71% of their depth). HSE06's gaps of GaN and AlN are 8% too narrow, and the other hybrids' 5 to 16% too wide. Oxides' gaps may be further off.", "relaxation_energies": "Missed. 20 were too large by 0.17 eV on average (53% of the measured mean), as an offset and not a factor, and the other hybrids' were larger still. In GaN about 0.07 eV of that comes from how the measured ones are defined. Changes within a host were good to 28%, and those over 0.1 eV had the right sign in 96% of pairs. Ten phonon energies were 37% too low, largely as they leave out the ions beyond the cell.", "light": "Missed. All 16 energies were too low, by 0.45 eV on average (17%; DD-r²SCAN's missed by 12% and HISS's by 11%) and by up to 1.3 in ZnO, though changes over 0.2 eV within a host all had the right sign. Ten widths in GaN were within 11% on average, but their order was unreliable.", "cross_sections": "Missed badly. 30 of 44 got a value. The 16 that release under three times their relaxation energy were off by a median factor of 10, and by up to 10⁵. The other 14 were off by a median factor of about 6,000, and by up to 10¹⁰ or more, nearly all too low, as were all 7 at attractive centres.", "barriers": "Missed. The cross-sections' own had a value for only 11, which missed by 0.02 eV on average, or as much as their size. Of the 16 classical barriers on the curves, 8 were under 0.1 eV, and the rest were 0.12 to 2.3 eV. So a high barrier or a small cross-section here doesn't show that the real capture is slow."}, "known_error": "A random sample, of 69 levels of 25 defects, was repeated in HSE06 in a cell about twice as large, at one k-point. In gaps over 2 eV the levels moved by 0.3% of the gap on average, the relaxation energies by 1.5% of their mean and the barriers by 5% of theirs. In narrower gaps those were 1.3%, 7% and 27%, the last mostly in a few cases. Cross-sections typically moved under twofold, but at worst by over 10⁵ (in Ge). By the later, fuller set of those repeats, about one in nine distances between the minima, and one in seven Huang–Rhys factors, moved by 10% or more. Searching 26 crossings in all coordinates changed their barriers by about 20% of their mean, and lowered 5 by over 0.1 eV. In a small cell, VASP's HSE06 repeated 172 sums of the two relaxation energies to 0.3% of their mean in the wider gaps, and to 0.5% in the narrower. In one more it ended in another electronic state, and was 55% higher. A barrier that rests on an extended curve is rough. Searching 61 defects again, with three times the random moves, found a lower state at 7 of their 183 stable charges (4%).", "definitions": "Q is the mass-weighted distance along the straight line from the higher charge's minimum (x = 0) to the lower's (x = 1). A charge's relaxation energy is its energy at the other's structure above its own minimum. Its phonon energy is from the cell's curvature along Q about that minimum, and its Huang–Rhys factor counts the phonons in its relaxation. A barrier on the curves is the least classical energy at which the two states meet, with the carrier at its band's edge. Tunnelling or a crossing off the line can make a real activation energy far lower, and a repulsive centre's field adds to it. Marcus's is (released − λ)²/4λ, for the mean relaxation energy λ, where the two are within twofold. A capture is inverted if it releases more than the final charge's relaxation energy. Light's energies are vertical ones, between the level and that band's edge. They're given where they lie in the gap and both charges keep the carrier on the defect, and don't show that it glows. A width is at half height, for a Gaussian. It takes one vibration along the line for all those in the cell, and so is narrower than they would give wherever soft and stiff ones both take part. A cross-section is for direct capture by many phonons alone, into one final structure, and is the coefficient over √(3kT/m), with the density-of-states mass. It leaves out capture through excited or hydrogen-like states, other vibrations, Auger capture and light, so a real one can be far larger. The carrier is taken to be in its band, though many oxides trap holes by themselves. A host's atom between the sites, with an empty site beside it, has sometimes just swung aside by about 1 Å, with its bonds whole. A small v is a vacancy.", "band_gap_eV": {"HSE06": 6.09, "DD-r²SCAN": 6.88, "HISS": 6.97, "r²SCAN": 4.94}, "level_above_valence_band_eV": {"HSE06": 2.92, "DD-r²SCAN": 3.39, "HISS": 3.56, "r²SCAN": 2.15}, "distance_between_the_minima_u½Å": {"HSE06": 2.96, "DD-r²SCAN": 2.95, "HISS": 2.93, "r²SCAN": 2.93}, "longest_move_of_an_atom_Å": {"HSE06": 0.17, "DD-r²SCAN": 0.17, "HISS": 0.16, "r²SCAN": 0.17}, "part_of_each_relaxation_energy_from_ions_beyond_the_cell_eV": 0.29, "states": [{"charge": 3, "net_spin_μB": 1, "structure_in_HSE06": "One C lies between the sites, with 2 O at 1.38 Å and 3 Hf at 2.25 to 2.74 Å. A 4-fold site of O is empty, 1.55 Å from the C.", "relaxation_energy_eV": {"HSE06": 1.21, "DD-r²SCAN": 1.25, "HISS": 1.3, "r²SCAN": 1.15}, "phonon_energy_meV": {"HSE06": 30, "DD-r²SCAN": 31, "HISS": 32, "r²SCAN": 30}, "Huang_Rhys_factor": {"HSE06": 34.0, "DD-r²SCAN": 35.0, "HISS": 35.0, "r²SCAN": 33.0}}, {"charge": 2, "net_spin_μB": 0, "structure_in_HSE06": "One C lies between the sites, with 2 O at 1.47 to 1.49 Å and 3 Hf at 2.17 to 2.80 Å. A 4-fold site of O is empty, 1.38 Å from the C.", "relaxation_energy_eV": {"HSE06": 1.16, "DD-r²SCAN": 1.21, "HISS": 1.25, "r²SCAN": 1.11}, "phonon_energy_meV": {"HSE06": 29, "DD-r²SCAN": 30, "HISS": 31, "r²SCAN": 28}, "Huang_Rhys_factor": {"HSE06": 34.0, "DD-r²SCAN": 35.0, "HISS": 35.0, "r²SCAN": 33.0}}], "electron_capture": {"reaction": "C_O(+3) + e⁻ → C_O(+2)", "centre": "attractive", "energy_released_eV": {"HSE06": 3.17, "DD-r²SCAN": 3.48, "HISS": 3.41, "r²SCAN": 2.79}, "Marcus's_barrier_eV": {"HSE06": 0.83, "DD-r²SCAN": 1.03, "HISS": 0.9, "r²SCAN": 0.61}, "emitted_light_eV": {"HSE06": 2.01, "DD-r²SCAN": 2.28, "HISS": 2.16, "r²SCAN": 1.68}, "its_width_at_0_K_eV": {"HSE06": 0.51, "DD-r²SCAN": 0.52, "HISS": 0.54, "r²SCAN": 0.5}, "absorbed_light_that_frees_the_carrier_eV": {"HSE06": 4.38, "DD-r²SCAN": 4.74, "HISS": 4.71, "r²SCAN": 3.95}, "doubts_on_the_cross_section": "An attractive centre often captures much faster through its hydrogen-like states.", "direct_multiphonon_cross_section_at_300_K_cm²": {"HSE06": 2.1e-22, "DD-r²SCAN": 1.9e-24, "HISS": 4.4e-23, "r²SCAN": 3.2e-20}, "its_range_among_the_hybrids_in_decades": 2.0, "in_HSE06": {"coupling_eV_per_u½Å": 0.023, "coupling_taken_at": "C_O(+2)", "Sommerfeld_factor_at_300_K": 30.0, "coefficient_at_300_K_cm³_per_s": 1.8e-15, "cross_section_cm²": {"150 K": 1.5e-23, "450 K": 3.8e-21}, "its_activation_energy_near_300_K_eV": 0.16}}, "hole_capture": {"reaction": "C_O(+2) + h⁺ → C_O(+3)", "centre": "repulsive", "energy_released_eV": {"HSE06": 2.92, "DD-r²SCAN": 3.39, "HISS": 3.56, "r²SCAN": 2.15}, "Marcus's_barrier_eV": {"HSE06": 0.63, "DD-r²SCAN": 0.95, "HISS": 1.02, "r²SCAN": 0.23}, "emitted_light_eV": {"HSE06": 1.71, "DD-r²SCAN": 2.14, "HISS": 2.26, "r²SCAN": 0.99}, "its_width_at_0_K_eV": {"HSE06": 0.53, "DD-r²SCAN": 0.54, "HISS": 0.55, "r²SCAN": 0.51}, "absorbed_light_that_frees_the_carrier_eV": {"HSE06": 4.08, "DD-r²SCAN": 4.6, "HISS": 4.81, "r²SCAN": 3.26}, "direct_multiphonon_cross_section_at_300_K_cm²": {"HSE06": 1.6e-24, "DD-r²SCAN": "under 1e-24", "HISS": "under 1e-24", "r²SCAN": 1.4e-20}, "in_HSE06": {"coupling_eV_per_u½Å": 0.023, "coupling_taken_at": "C_O(+3)", "Sommerfeld_factor_at_300_K": 0.00019, "coefficient_at_300_K_cm³_per_s": 9.8e-18, "cross_section_cm²": {"150 K": "under 1e-24", "450 K": 8.6e-23}}}, "agreement_between_methods": {"the_level_lies": {"in the gap's lower half": "HSE06, DD-r²SCAN and r²SCAN", "in the gap's upper half": "HISS"}, "the_lower_barrier_on_the_curves_is": {"the hole's": "HSE06, DD-r²SCAN, HISS and r²SCAN"}, "the_electron's_capture_is": {"inverted": "HSE06, DD-r²SCAN, HISS and r²SCAN"}, "the_hole's_capture_is": {"inverted": "HSE06, DD-r²SCAN, HISS and r²SCAN"}, "range_of_λ_among_the_hybrids_as_percent_of_its_mean": 7}, "atoms_in_HSE06": {"orbital_that_takes_the_carrier": "By Löwdin's projections at x = 0.5 and one k-point, which can make like atoms differ, it has 47% on C1 (mostly p), 12% on Hf1 (mostly d), 11% on Hf2 (mostly d), 7% on O2 (mostly p) and 6% on O1 (mostly p), and 1% on the half of the atoms that is furthest from the defect.", "bonds_and_near_distances_that_change_most_Å_from_+3_to_+2": ["Hf4–O9 2.945 → 3.073", "Hf2–C1 2.342 → 2.229", "Hf6–O2 2.442 → 2.332", "O2–C1 1.384 → 1.487", "O1–C1 1.382 → 1.468", "Hf1–C1 2.246 → 2.166"], "columns": "atom | place at x = 0, in Å from the defect's middle | move to x = 1, in Å | moments at x = 0 and 1, in μB | Bader charges likewise", "nearest_atoms": ["C1 | -0.15 0.74 0.18 | 0.01 -0.16 -0.03 | 0.45 0.00 | 0.51 -0.06", "O1 | 0.72 1.80 0.30 | 0.00 -0.04 -0.11 | 0.10 0.00 | -1.31 -1.26", "O2 | -1.43 1.21 0.42 | -0.05 -0.07 0.02 | 0.11 0.00 | -1.29 -1.26", "Hf1 | -1.32 0.23 -1.68 | 0.02 0.04 0.02 | 0.11 0.00 | 2.67 2.62", "O3 | 0.78 -2.92 0.35 | 0.02 -0.01 -0.01 | 0.00 0.00 | -1.40 -1.40", "Hf2 | 1.85 0.20 1.26 | -0.10 0.03 0.01 | 0.09 0.00 | 2.72 2.67", "Hf3 | 1.46 -2.21 -1.49 | 0.00 0.03 0.00 | 0.00 0.00 | 2.76 2.75", "Hf4 | -0.98 -2.25 1.25 | 0.04 0.06 -0.04 | 0.00 0.00 | 2.78 2.77", "O4 | 0.33 -0.76 -2.58 | 0.01 0.00 -0.03 | 0.00 0.00 | -1.41 -1.41", "O5 | -2.33 -1.06 -0.22 | -0.02 -0.04 0.01 | 0.00 0.00 | -1.42 -1.41", "O6 | 0.36 -0.83 2.33 | 0.01 -0.04 0.10 | 0.04 0.00 | -1.40 -1.40", "O7 | 2.65 -1.07 -0.17 | -0.03 0.02 0.01 | 0.00 0.00 | -1.40 -1.40", "O8 | -0.36 1.95 -2.20 | 0.00 0.02 -0.04 | 0.01 0.00 | -1.37 -1.36", "Hf5 | -0.93 3.15 1.21 | 0.01 -0.09 -0.04 | 0.01 0.00 | 2.77 2.77", "Hf6 | -3.54 0.19 1.11 | 0.03 0.00 -0.01 | 0.01 0.00 | 2.79 2.78"]}, "curves_in_HSE06": {"columns": "x | Q in u½Å | the cell's energy in eV above its own minimum, of C_O(+3) | of C_O(+2). Brackets mark a point that the curve leaves out, as one charge's electrons are changing their state there or before it, and a dash one that wasn't obtained.", "points": ["-1.63 | -4.82 | 2.589 | (5.402)", "-1.19 | -3.54 | 1.399 | 3.980", "-0.79 | -2.33 | 0.603 | 2.716", "-0.38 | -1.14 | 0.144 | 1.660", "0.00 | 0.00 | 0.000 | 0.871", "0.25 | 0.74 | 0.059 | 0.490", "0.50 | 1.48 | 0.235 | 0.218", "0.75 | 2.22 | 0.523 | 0.054", "1.00 | 2.96 | 0.918 | 0.000", "1.40 | 4.15 | 1.762 | 0.138", "1.84 | 5.44 | 2.944 | 0.596", "2.29 | 6.78 | 4.405 | 1.394", "2.77 | 8.21 | (5.802) | 2.592"]}, "host_crystal": {"primitive_cell_Å": ["0.0000 5.0301 0.0000", "0.0000 0.0000 5.0588", "5.2461 0.0000 0.0000"], "supercell_matrix": [[-2, 1, -1], [1, -2, -1], [-1, -2, 1]], "nearest_image_Å": 12.4, "means_over_directions_in_r²SCAN": {"optical_permittivity": 4.71, "static_permittivity": 21.6, "mean_longitudinal_optical_phonon_meV": 81}, "masses_of_one_band_and_valley_in_HSE06": {"electron": {"density_of_states": 1.9, "harmonic_mean": 1.8}, "hole": {"density_of_states": 3.5, "harmonic_mean": 1.9}}}, "notes_on_the_results": {"notes_with_values_in_HSE06_unless_they_name_another_method": ["In C_O(+3), C has left its site.", "In C_O(+2), C has left its site."]}, "run_times": ["HSE06 relaxation and search for lower electronic states in our DFT code, 3 runs (144 atoms): 30 to 40 s each on one H100.", "HSE06 in our DFT code: both charges' relaxations, the points of both curves, and the searches for lower electronic states (144 atoms): 232 s on one H100.", "HSE06 relaxation of the perfect supercell, and band edges in the primitive cell, in our DFT code (144 atoms): 20 s on one H200.", "HSE06 electron–phonon couplings with the band edges in our DFT code (144 atoms): 205 s on one H100.", "DD-r²SCAN in our DFT code: both charges' relaxations, the points of both curves, and the searches for lower electronic states (144 atoms): 279 s on one H100.", "DD-r²SCAN relaxation of the perfect supercell, and band edges in the primitive cell, in our DFT code (144 atoms): 23 s on one H200.", "HISS in our DFT code: both charges' relaxations, the points of both curves, and the searches for lower electronic states (144 atoms): 336 s on one H100.", "HISS relaxation of the perfect supercell, and band edges in the primitive cell, in our DFT code (144 atoms): 46 s on one H200.", "r²SCAN in our DFT code: both charges' relaxations, the points of both curves, and the searches for lower electronic states (144 atoms): 1,156 s on 32 vCPUs (Intel Xeon 6975P-C).", "r²SCAN relaxation of the perfect supercell, and band edges in the primitive cell, in our DFT code (144 atoms): 34 s on 32 vCPUs (AMD EPYC)."]}